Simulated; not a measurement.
{"formula": "Na4Sc3MoO8", "space_group": "R-3m", "property": "a calculation that gave no result", "of": {"calculation": "magnetocrystalline anisotropy", "settings": {"functional": "r2SCAN", "self-consistent": false}}, "method": {"name": "magnetocrystalline anisotropy, for the crystal as relaxed in r²SCAN+U (U = 2.7 eV on Mo)", "program": "dft"}, "notes": ["The remaining notes are on the crystal's structure and ground state.", "The gap in r²SCAN+U may be too narrow, but a U on Mo or W can also open a gap in a crystal that is really a metal.", "r²SCAN+U can choose the wrong magnetic order, or give one to a crystal that really has none."], "structure": {"cell": {"a": 6.319, "c": 16.183}, "sites": [["Na", "3a", 0, 0, 0], ["Na", "9e", 0.5, 0, 0], ["Sc", "9d", 0.5, 0, 0.5], ["Mo", "3b", 0, 0, 0.5], ["O", "6c", 0, 0, 0.2349], ["O", "18h", 0.1644, 0.8356, 0.0975]], "relaxed_in": "r²SCAN+U (U = 2.7 eV on Mo)", "starting_structure": "a calculated one from the Alexandria database"}, "ground_state": {"method": "r²SCAN+U", "program": "dft", "energy_above_hull_meV_per_atom": 0, "magnetic_order": "antiferromagnetic"}, "notes_on_the_results": {"notes": ["The anisotropy is not settled, since second variation couldn't be solved, and self-consistent runs alone aren't made for an order of so low a symmetry. The finest k-mesh has 24 points, with a smearing of 0.05 eV."]}, "run_times": {"this_calculation": ["r²SCAN single point with force-theorem magnetic anisotropy, stopped by an error (32 atoms, 24 k-points, spin-polarised): 21 s on 16 vCPUs (AMD EPYC).", "r²SCAN single point (32 atoms, 24 k-points, spin-polarised): 22 s on 16 vCPUs (Intel Xeon).", "pymatgen, Ewald sums of magnetic dipoles: 1 s on 4 vCPUs (AMD EPYC).", "Together these used 12 vCPU-minutes."]}}